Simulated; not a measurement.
{"formula": "Ca2CrN3", "space_group": "P-1", "property": "electronic permittivity and Born charges", "method": {"name": "HSE06 perturbation theory, with the ions held, on the structure from r²SCAN", "program": "dft", "known_error": "In our tests of HSE06 on 19 crystals without moments, the electronic permittivity was typically 2% from the measured one, and at worst 35% too low."}, "notes": ["The indices and the reflectance, at normal incidence, hold well below the gap and above the vibrations, and the polarisability is by Clausius and Mossotti's relation. A single permittivity is a mean over directions, and the single index and the reflectance follow from the mean electronic permittivity. The principal indices are listed lowest first, and the birefringence is their spread.", "Tensors have x along a and y in the plane of a and b, and a Born tensor is that of the atom at its site's listed position, with a row for each direction of the field. An element's sites are numbered in the structure's order.", "The structure's stability wasn't tested in HSE06."], "caution": "Some of these results are doubtful; see the notes after them.", "values": {"electronic_permittivity": 5.86, "refractive_index": 2.42, "principal_refractive_indices": [2.191, 2.423, 2.628], "birefringence": 0.437, "reflectance_below_the_gap": 0.173, "electronic_polarisability_Å3_per_formula_unit": 12.0, "electronic_permittivity_tensor": [[4.86, -0.26, -0.16], [-0.26, 5.94, 0.31], [-0.16, 0.31, 6.78]], "born_charges_e": [{"site": "Ca1", "mean": 2.52, "tensor": [[2.67, -0.2, -0.21], [-0.01, 2.24, 0.45], [0.02, 0.4, 2.64]]}, {"site": "Ca2", "mean": 2.59, "tensor": [[2.45, 0.23, 0.21], [-0.03, 2.93, -0.58], [-0.02, -0.51, 2.39]]}, {"site": "Cr", "mean": 1.9, "tensor": [[0.51, -0.55, 0.17], [-0.64, 3.23, -0.61], [0.34, -0.61, 1.96]]}, {"site": "N1", "mean": -2.75, "tensor": [[-1.79, 0.9, 0.16], [0.87, -4.64, -0.51], [0.31, -1.06, -1.82]]}, {"site": "N2", "mean": -1.69, "tensor": [[-2.47, -0.5, -0.19], [-0.5, -1.51, 0.23], [-0.13, 0.07, -1.08]]}, {"site": "N3", "mean": -2.57, "tensor": [[-1.37, 0.12, -0.14], [0.31, -2.25, 1.02], [-0.52, 1.7, -4.09]]}]}, "structure": {"cell": {"a": 5.528, "b": 5.698, "c": 6.299, "alpha": 72.66, "beta": 67.87, "gamma": 63.8}, "sites": [["Ca", "2i", 0.0882, 0.186, 0.1749], ["Ca", "2i", 0.3435, 0.5523, 0.3011], ["Cr", "2i", 0.3546, 0.0592, 0.6885], ["N", "2i", 0.1083, 0.3659, 0.7455], ["N", "2i", 0.3094, 0.9001, 0.4921], ["N", "2i", 0.406, 0.8289, 0.9248]], "relaxed_in": "r²SCAN", "starting_structure": "a measured one from the Crystallography Open Database"}, "ground_state": {"method": "r²SCAN", "program": "dft", "energy_above_hull_meV_per_atom": 0, "magnetic_order": "none"}, "notes_on_the_results": {"notes": ["Where the gap without exact exchange is narrow or closed, as it is here, HSE06's electronic permittivity can be far off.", "The remaining notes are on the crystal's structure and ground state.", "At its size, the gap in r²SCAN is typically 20 to 40% too narrow, by our tests, and can be under half the real one."]}, "run_times": {"this_property": ["HSE06 single point (12 atoms, 48 k-points): 15 s on 16 vCPUs (AMD EPYC).", "HSE06 DFPT permittivity and Born charges with their ground state (12 atoms, 48 k-points): 13 min on 16 vCPUs (AMD EPYC).", "Together these used 3.4 vCPU-hours."]}}